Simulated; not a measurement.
{"material": "amorphous Al₆₅Si₃₅ oxynitride with 20% N", "nominal_atomic_percent": {"Al": 25.77, "N": 12.07, "O": 48.29, "Si": 13.87}, "how_its_cells_were_made": "The learned potential PET-MAD-S 1.6 cooled 6 melts of about 101 atoms (starting temperature 3700 to 4300 K) at 82 to 95 K/ps, with its pressure corrected to DFT's, to 45% of their starting temperature, and then to 300 K in a few ps. VASP, in r²SCAN+rVV10 without spin, then relaxed each glass's atoms and volume at 0 K. Springs kept the hot anions from pairing. So fast a quench leaves more disorder than a real glass has, and the composition may really crystallise or unmix.", "cells": 6, "density": {"method": "The volume that VASP's r²SCAN+rVV10 gave after the learned potential's quench.", "known_error": "It was 4% from the measured density (root mean square) in 45 oxide glasses and dense films.", "g_per_cm3": 3.0}, "thermal_conductivity": {"method": "Calculated by the harmonic theory of Allen and Feldman, in r²SCAN+rVV10 without spin, by our plane-wave PAW DFT code. That relaxed each cell's atoms again at its volume, to 0.003 eV/Å, and found its force constants by perturbation theory, at 500 eV and Γ. They were interpolated to 4×4×4 wavevectors, with the long-ranged forces of the Born charges. A mode's diffusivity sums its couplings to the others by the heat flux, and we gave that sum's delta function a Gaussian's standard deviation of 1.5 to 1.6 meV, which is four spacings of the lower half of the modes. The modes have Bose–Einstein statistics, and the structure is frozen at every temperature. Anharmonicity, the long free paths of sound waves, any electrons' heat and a film's interfaces are left out.", "known_error": "It usually reads low, and it failed its check on films. For about 55 bulk oxide glasses at room temperature, it gave a median 0.8 of the measured value, and 0.65 to 1.1 for eight in ten. About a quarter of those were measured as diffusivities, which we multiplied by our own heat capacities. For 19 oxide and nitride films the median was 0.8 too, but that range was 0.5 to 1.6, and it predicted the changes between one laboratory's films no better than assuming none. In–Zn and In–Ga–Zn oxides read 0.45 to 0.75, and no oxide of Hf or Zr could be checked. Other temperatures are nearly unchecked, and the cold values can be much lower still, as Si₃N₄'s was at 100 K.", "numerical_tests": "In tests on three to fourteen oxide cells each, other k-points, a higher cutoff or HSE06 moved the value at 300 K by under 2%. Twice the atoms moved Al₂O₃'s by 2%, and SiO₂'s by −1 ± 8%. VASP's force constants, with our own sum, agreed within 3% in two cells.", "cautions": ["Some of these results are doubtful; see the notes after them."], "at_300_k_w_per_m_k": 1.31, "its_standard_error_over_the_cells": 0.03, "by_cell_at_300_k_w_per_m_k": {"1": 1.17, "2": 1.3, "3": 1.4, "4": 1.39, "5": 1.3, "6": 1.31}, "thermal_diffusivity_at_300_k_mm2_per_s": 0.576, "by_temperature_w_per_m_k": {"100 K": 0.511, "150 K": 0.803, "200 K": 1.03, "250 K": 1.19, "300 K": 1.31, "400 K": 1.47, "500 K": 1.57, "600 K": 1.62}, "notes_on_the_results": {"cautions": ["In cell 1, the Bragg reflections are near or over our limit for a glass, so there may be some crystalline order.", "In cell 3, halving or doubling the Gaussian changes the value at 100 K by 12%."]}}, "minimum_thermal_conductivity": {"method": "Cahill and Pohl's formula, for comparison, with the speeds of sound from Voigt's averages of VASP's r²SCAN+rVV10 elastic constants. For those a learned potential proposed how the ions follow a strain.", "known_error": "For about 75 oxides and nitrides, the value at 300 K was a median 1.0 times the measured one, and 0.7 to 1.6 for eight in ten. Such cells' Young's moduli average about a fifth under the measured ones, so the speeds are probably a tenth low.", "longitudinal_and_transverse_speeds_km_per_s": [7.82, 4.44], "at_300_k_w_per_m_k": 1.4, "at_high_temperature_w_per_m_k": 1.9}, "thermodynamics": {"method": "Our harmonic sums over the same r²SCAN+rVV10 modes of our DFT code, at constant volume.", "known_error": "They weren't checked against measurements. They leave out anharmonicity, expansion, the glass transition and the configurational entropy.", "heat_capacity_j_per_g_k": {"100 K": 0.217, "150 K": 0.384, "200 K": 0.533, "250 K": 0.658, "300 K": 0.759, "400 K": 0.904, "500 K": 0.996, "600 K": 1.06}, "vibrational_entropy_at_300_k_j_per_k_and_mole_of_atoms": 12.6, "zero_point_energy_mev_per_atom": 97.3}, "vibrations": {"method": "Our sums over the same harmonic r²SCAN+rVV10 modes and Allen–Feldman diffusivities of our DFT code, with the cells pooled. A participation ratio is 1 where all atoms share a mode's energy equally.", "known_error": "They weren't checked against measurements. In four cells of various glasses, VASP's wavenumbers agreed within about 5 cm⁻¹ (root mean square). So small a cell describes the lowest band poorly, and overstates a localised mode's participation ratio.", "columns": ["per cent of the modes", "their mean diffusivity in mm²/s", "per cent of the conductivity at 300 K", "their mean participation ratio at Γ", "per cent of the infrared intensity at Γ, by the Born charges of every cell"], "by_wavenumber_per_cm": {"0 to 100": [2.3, 1.376, 8.7, 0.31, 0.2], "100 to 200": [10.0, 0.795, 21.4, 0.47, 1.5], "200 to 300": [13.9, 0.674, 23.3, 0.48, 3.3], "300 to 400": [14.1, 0.587, 18.5, 0.48, 7.3], "400 to 500": [12.0, 0.507, 11.9, 0.48, 9.5], "500 to 600": [10.4, 0.41, 7.0, 0.41, 11.4], "600 to 700": [10.0, 0.335, 4.5, 0.36, 15.3], "700 to 800": [8.2, 0.257, 2.2, 0.28, 12.9], "800 to 900": [6.7, 0.219, 1.2, 0.19, 14.3], "900 to 1000": [5.2, 0.19, 0.6, 0.13, 10.2], "1000 to 1100": [4.6, 0.177, 0.4, 0.1, 8.4], "1100 to 1200": [2.3, 0.196, 0.2, 0.07, 4.7], "1200 to 1300": [0.4, 0.052, 0.0, 0.02, 1.0]}}, "dielectric_response": {"method": "Perturbation theory in r²SCAN+rVV10 by our DFT code, on a shifted 2×2×2 mesh, with the ions' part from the harmonic modes at Γ. One soft mode can dominate that part in a cell, so these are medians over every cell.", "known_error": "These weren't themselves checked against measurements. In 356 oxide cells both constants were a median 2% above those of a method in VASP, whose static constant erred by about 25% against measured oxides. That one was 1.6 to 1.8 times too high for five of nine films with much La or Zr, and only 0.4 to 0.6 of the four highest measured constants, those of Nb₂O₅, SrTa₂O₆, LaLuO₃ and a bismuth borate.", "electronic_dielectric_constant": 2.95, "static_dielectric_constant": 8.07, "mean_born_charges_e": {"Al": 2.8, "N": -2.17, "O": -1.85, "Si": 3.16}}, "run_times": ["r²SCAN+rVV10 relaxation, perturbation theory with a field and Allen–Feldman sums in our DFT code, 6 runs (101 to 103 atoms): 327 to 363 s each on 16 vCPUs (AMD EPYC)."]}